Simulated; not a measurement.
{"formula": "Ti5Nb2Pd", "space_group": "I4/mmm", "property": "Bader charges", "method": {"name": "r²SCAN, with Bader's analysis of the density", "program": "our DFT code", "known_error": "In our tests on over 100 crystals, our DFT code's and VASP's mean charges of an element differed by 0.01 e in the median, and by about 0.3 e at most, in perchlorates, where our DFT code's match a calculation with all the electrons."}, "notes": ["Sites are numbered by element in the order of the structure's list, and are given only where an element's atoms differ by 0.05 e or more.", "A Bader charge is not an oxidation state: in a salt it's usually smaller, and in an alloy it also counts how the atoms share the space.", "Our own script averages the atoms' charges, and gives any maximum of the density on a bond between two like atoms of a non-metal or metalloid to those atoms.", "Electrons between the atoms, as in an electride, count as an atom's unless the density has a maximum there.", "The remaining notes are on the crystal's structure and ground state.", "r²SCAN can give a metal moments that are too large, or that the real one lacks, and can choose the wrong order."], "caution": "The crystal's structure or ground state is in some doubt; see the notes after the results.", "structure": {"cell": {"a": 6.463, "c": 6.423}, "sites": [["Ti", "2a", 0, 0, 0], ["Ti", "8f", 0.25, 0.25, 0.25], ["Nb", "4c", 0, 0.5, 0], ["Pd", "2b", 0, 0, 0.5]], "relaxed_in": "r²SCAN", "starting_structure": "a calculated one from the Alexandria database"}, "values": {"mean_charges_e": {"Ti": 0.75, "Nb": -0.89, "Pd": -1.99}, "charges_of_unlike_sites_e": {"Ti1": 0.52, "Ti2": 0.81}, "mean_basin_volumes_Å3": {"Ti": 12.9, "Nb": 22.5, "Pd": 24.4}}, "ground_state": {"method": "r²SCAN", "program": "our DFT code", "energy_above_hull_meV_per_atom": 70, "magnetic_order": "antiferromagnetic"}, "notes_on_the_results": {"notes": ["The remaining notes are on the crystal's structure and ground state.", "In its magnetic order, a distortion shifts atoms by up to 0.01 Å, which is averaged out in the structure that is given."]}, "run_times": {"this_property": ["Our DFT code, r²SCAN single point with Bader charges (32 atoms, 192 k-points, spin-polarised): 68 s on 16 vCPUs (AMD EPYC)."]}}